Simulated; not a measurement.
{"formula": "YHfCu", "space_group": "I4/mmm", "property": "orbital make-up of the electronic states", "method": {"name": "r²SCAN, with Löwdin's projections of the states", "program": "our DFT code", "known_error": "In our tests on 61 crystals, our DFT code and VASP agreed within 0.05 eV on a centre and 1 point on a share nine times in ten, but another choice of orbitals often changes a share by 10 to 60% of itself, and typically moves a centre by 0.1 eV, or by 0.3 for an early metal's d and 0.7 for a metal's p."}, "notes": ["Our DFT code projects the states on free atoms' orbitals, made orthogonal by Löwdin's method, and our own script averages over energy, so counts and shares are approximate.", "A shell's centre is the mean energy of the middle 80% of its filled states, over all its element's atoms, and its marks are the means around their 10% and 90% points. Its count includes its share of the bonds, so a formally empty shell has one too.", "Energies are from the Fermi level, and states are counted down to −12 eV, or −17 for Y 4d and Hf 5d. A shell may have gaps between its marks, so its centre is a mean and needn't be a level. Weight in a distant band can pull a mark far out, and the centre too.", "Densities of states are of both spins, and are converged to about 5%, except beside narrow peaks and in dips. Those at the Fermi level are averaged over about 0.1 eV, so beside a steep edge they take in its tail.", "The rest of the states lies in shells that aren't named, such as most elements' outer s, or in no orbital, as between the atoms. Most metals' empty p shells aren't projected on, so their neighbours' counts and shares take in part of that weight.", "The d shell of Y is wide enough to take in part of the neighbours' states, so its weight in the filled states and at the Fermi level can be too high.", "These states are calculated without spin–orbit coupling, which would split Hf 5d."], "structure": {"cell": {"a": 4.445, "c": 13.475}, "sites": [["Y", "4e", 0, 0, 0.1859], ["Hf", "4c", 0, 0.5, 0], ["Cu", "4e", 0, 0, 0.388]], "relaxed_in": "r²SCAN", "starting_structure": "a calculated one from the Alexandria database"}, "values": {"filled_shells": {"Y 4d": {"electrons_per_atom": 2.1, "centre_eV": -1.46, "lower_mark_eV": -3.7, "upper_mark_eV": -0.3}, "Hf 5d": {"electrons_per_atom": 3.2, "centre_eV": -1.7, "lower_mark_eV": -4.0, "upper_mark_eV": -0.3}, "Cu 3d": {"electrons_per_atom": 9.6, "centre_eV": -3.53, "lower_mark_eV": -4.0, "upper_mark_eV": -3.0}}, "states_at_the_fermi_level_per_eV_per_atom": 0.38, "mean_states_per_eV_per_atom_in_ranges_from_the_fermi_level": {"−1.5 to 0 eV": 0.89, "−0.3 to 0 eV": 0.67, "0 to 0.3 eV": 0.49, "0 to 1.5 eV": 0.79}, "shares_at_the_fermi_level_percent": {"Y 4d": 37, "Hf 5d": 34, "Cu 3d": 5, "the rest": 24}, "states_at_the_fermi_level_per_eV_per_atom_of_its_element": {"Y 4d": 0.41, "Hf 5d": 0.39, "Cu 3d": 0.059}}, "ground_state": {"method": "r²SCAN", "program": "our DFT code", "energy_above_hull_meV_per_atom": 67, "magnetic_order": "none"}, "notes_on_the_results": {"notes": ["Within 1.5 eV of the Fermi level the density of states, per eV and atom and averaged over about 0.1 eV, is highest (1.42) at −0.35 eV. It stays above half of that from −0.93 to −0.18 eV. Within 1.5 eV of the Fermi level it is lowest (0.35) at the lower end of that range."]}, "run_times": {"this_property": ["Our DFT code, r²SCAN single point with density of states (6 atoms, 9×9×9 k-mesh, 16×16×16 k-mesh for the density of states): 32 s on 16 vCPUs (Intel Xeon)."]}}